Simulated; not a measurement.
{"molecule": "AlCl2(NiPr2)", "what": "The cross section and rate for the ionisation of dichloro(diisopropylamido)aluminium by electrons, with its polarisability, in the gas", "formula": "C6H14AlCl2N", "ligands": {"NiPr2": "diisopropylamido"}, "about": "Each species is calculated as one molecule in vacuum, in its lowest form found. Molecules are chosen to fill series, and some have never been made.", "series": ["The ions of MCl2(NiPr2), in the gas", "The ions of Al(NiPr2)X2, in the gas", "The ions of AlCl2X, in the gas"], "method": {"structure": "The lowest form found of the neutral, a singlet, from starts that the learned potential OrbMol-v2 proposed. It was relaxed in ωB97X-D3(BJ), in PySCF.", "cross_section": "The binary-encounter-Bethe (BEB) model of Kim and Rudd (Phys. Rev. A 50, 3954), a formula with no fitted constant, on the binding and kinetic energies of Hartree–Fock orbitals from PySCF 2.15.1. Those are in def2-TZVP. The level with the largest share (99%) of the orbital that ωB97X-D3(BJ)'s ion lacks is moved to ωB97M-V's vertical ionisation energy, as is any that lies above that, and the others keep Hartree–Fock's energies, which are often too deep. The rates depend strongly on those levels, so they're rougher than the peak. It's the total over all the ions that a collision gives, but leaves out excitation followed by autoionisation. Orbitals of like energies are listed together. Atoms beyond Ne have that basis uncontracted, and SBKJC core potentials, after Huo and Kim (Chem. Phys. Lett. 319, 576). Ionisation from those cores is left out.", "on_G₀W₀'s_levels": "The same sum, on ωB97X-D3(BJ)'s orbitals in that basis, with their binding energies from PySCF's G₀W₀ (density-fitted, by analytic continuation), and with no level moved. Each estimates a band of the photoelectron spectrum, without spin–orbit coupling, though beyond about 20 eV a real band often breaks up into satellites. Levels that DFT puts deeper than 40 eV only keep DFT's energies, and are marked so. A level's make-up is Löwdin's, in the free atoms' orbitals.", "dipole_and_polarisability": "ωB97M-V without its VV10 term, in PySCF, with all electrons in x2c-TZVPPall and diffuse functions. The polarisability is the electronic part alone, from the dipole in small static fields."}, "checks_against_measurements": ["On 13 measured peak cross sections of main-group molecules (etchants, CO2 and halides of Si, Ga, Ge and Sn), BEB on Hartree–Fock's levels is off by a mean of 1.54 Å² (20.6%), and it misses the limits that were set beforehand (20% in values, 50% in their differences, and 85% of those with the right sign). Its mean signed error is -9.8%, and its largest is 3.71 Å². Its differences between related molecules are 38% off, and 10 of the 11 that are clearly not zero have the right sign. On those 13, BEB on G₀W₀'s levels is off by 22.7%, and misses the limits too. On 7 more (alcohols, oxides of nitrogen and C2H2), which are too few to judge, the two are off by 12.5% and 20.6%, or 16.1% and 19.5% with a rough value for SiMe4.", "The rates, and the cross sections away from the peak, aren't checked.", "On 240 measured photoelectron bands up to 20 eV, of 50 small closed-shell molecules with no metal (matched in order), G₀W₀ is off by a mean of 0.24 eV (1.6%) and at most 1.0 eV, which passes the limit of 3% that was set beforehand. On 58 measured first bands of closed shells, many with heavy atoms, G₀W₀ is off by a mean of 0.15 eV (1.3%) and at most 0.5 eV, which passes the limit of 3% that was set beforehand. Radicals' aren't checked.", "On 16 measured polarisabilities (of hydrides, halides, three metallocenes and OsO4), ωB97M-V is off by a mean of 0.31 Å³ (3.6%), which passes the limit of 6% that was set beforehand, as do its trends. It had no case like this one, so this counts as unchecked."], "vertical_ionisation_energy_eV": {"ωB97M-V": 8.47, "PBE0-D3(BJ)": 8.28, "r²SCAN-D4": 8.18, "B2GP-PLYP-D3(BJ)": 8.47}, "Hartree–Fock_orbitals_[binding_eV,kinetic_eV,electrons]": [[9.8, 43.0, 2, "moved to the ionisation energy"], [12.0, 31.9, 2], [12.6, 22.9, 2], [12.6, 29.0, 4], [13.1, 21.6, 2], [13.1, 34.0, 2], [13.3, 29.3, 2], [13.8, 31.4, 4], [14.0, 24.1, 2], [14.5, 27.7, 4], [14.8, 26.4, 2], [15.4, 28.1, 2], [15.5, 24.0, 2], [16.1, 25.7, 4], [16.3, 28.8, 2], [17.2, 28.8, 2], [18.3, 27.6, 2], [20.7, 34.8, 2], [22.4, 34.9, 2], [25.5, 34.9, 4], [26.9, 40.1, 2], [28.9, 34.4, 2], [29.2, 16.4, 2], [29.6, 13.9, 2], [32.7, 43.4, 2], [305.7, 435.9, 12], [422.8, 601.9, 2]], "BEB_cross_section_Å²": {"10 eV": 0.251, "12 eV": 0.577, "15 eV": 2.54, "20 eV": 8.43, "30 eV": 17.1, "50 eV": 24.4, "70 eV": 25.9, "100 eV": 25.2, "200 eV": 19.9, "500 eV": 11.6, "1000 eV": 6.98}, "its_peak": {"eV": 74, "Å²": 26.0}, "BEB_rate_coefficient_for_Maxwellian_electrons_m³_per_s": {"kT = 2 eV": {"value": 4.9e-16, "with_the_methods'_highest_and_lowest_ionisation_energies": [4.9e-16, 5.4e-16]}, "kT = 3 eV": {"value": 4.1e-15, "with_the_methods'_highest_and_lowest_ionisation_energies": [4.1e-15, 4.4e-15]}, "kT = 5 eV": {"value": 3e-14, "with_the_methods'_highest_and_lowest_ionisation_energies": [3e-14, 3e-14]}, "kT = 10 eV": {"value": 1.7e-13, "with_the_methods'_highest_and_lowest_ionisation_energies": [1.7e-13, 1.7e-13]}}, "on_G₀W₀'s_levels": {"G₀W₀_levels_[binding_eV,kinetic_eV,electrons,make-up]": [[8.8, 43.8, 2, "67% N 2p"], [11.2, 32.8, 2, "37% Cl 3p, 29% C 2p"], [11.8, 29.4, 4, "52% Cl 3p, 23% C 2p"], [12.0, 23.2, 2, "98% Cl 3p"], [12.3, 34.2, 2, "72% C 2p, 24% H 1s"], [12.4, 22.1, 2, "82% Cl 3p"], [12.5, 29.4, 2, "46% Cl 3p, 28% C 2p"], [12.9, 32.3, 4, "54% C 2p, 31% H 1s"], [13.3, 24.3, 2, "83% Cl 3p"], [13.7, 28.2, 4, "48% C 2p, 30% H 1s"], [13.9, 26.8, 2, "57% C 2p, 36% H 1s"], [14.5, 27.4, 4, "52% C 2p, 24% H 1s"], [15.0, 29.2, 2, "61% C 2p"], [15.1, 25.5, 4, "49% C 2p, 22% H 1s"], [15.9, 29.3, 2, "54% C 2p"], [16.8, 28.7, 2, "57% C 2p"], [18.5, 34.9, 2, "32% C 2p, 25% H 1s"], [20.0, 35.6, 2, "29% C 2s, 28% H 1s"], [22.5, 35.7, 4, "48% C 2s, 33% H 1s"], [23.4, 41.2, 2, "37% C 2s, 22% H 1s"], [24.8, 16.1, 2, "79% Cl 3s"], [25.0, 35.8, 2, "57% C 2s, 20% H 1s"], [25.1, 14.0, 2, "83% Cl 3s"], [27.8, 43.8, 2, "36% N 2s, 33% C 2s"], [279.8, 435.5, 12, "99% C 1s", "DFT's"], [391.8, 601.4, 2, "100% N 1s", "DFT's"]], "BEB_cross_section_Å²": {"10 eV": 0.177, "12 eV": 0.582, "15 eV": 3.54, "20 eV": 10.4, "30 eV": 20.1, "50 eV": 27.7, "70 eV": 29.1, "100 eV": 28.0, "200 eV": 21.9, "500 eV": 12.6, "1000 eV": 7.59}, "its_peak": {"eV": 71, "Å²": 29.1}, "BEB_rate_coefficient_for_Maxwellian_electrons_m³_per_s": {"kT = 2 eV": 5.7e-16, "kT = 3 eV": 5.1e-15, "kT = 5 eV": 3.6e-14, "kT = 10 eV": 2e-13}, "agreement": "Its first level, at 8.80 eV, is 4% above ωB97M-V's vertical ionisation energy. Its peak is 12% above that on Hartree–Fock's levels, and its rate at kT = 3 eV is 23% above theirs."}, "in_ωB97M-V": {"dipole_moment_D": 2.75, "mean_polarisability_Å³": 19.7}, "atoms_in_ωB97X-D3(BJ)_Å": "Al 0.000 0.000 0.000; Cl 1.563 0.950 -1.006; Cl -0.455 0.754 1.894; C -0.928 -0.953 -3.109; C -0.678 -1.953 -1.978; C 0.716 -2.578 -2.066; N -0.915 -1.345 -0.656; C -2.004 -1.935 0.146; C -3.372 -1.767 -0.523; C -1.724 -3.394 0.519; H -1.947 -0.543 -3.043; H -0.808 -1.431 -4.094; H -0.214 -0.114 -3.057; H -1.408 -2.769 -2.098; H 0.859 -3.317 -1.263; H 0.863 -3.083 -3.034; H 1.499 -1.808 -1.970; H -2.036 -1.364 1.088; H -3.572 -0.705 -0.732; H -3.433 -2.321 -1.474; H -4.172 -2.147 0.132; H -2.513 -3.782 1.181; H -0.759 -3.481 1.043; H -1.689 -4.044 -0.370", "run_times": ["ωB97X-D3(BJ) relaxations of a neutral species, with its vibrations, and its single points in four functionals and with spin–orbit coupling, and its ions at that structure, its Hartree–Fock orbitals and its dipole in small fields, in PySCF (24 atoms): 1,003 s on 16 vCPUs (AMD EPYC).", "ωB97X-D3(BJ) single points of a neutral and its cation, with the neutral's Hartree–Fock orbitals and G0W0 levels, in PySCF (24 atoms): 373 s on 16 vCPUs (AMD EPYC)."]}